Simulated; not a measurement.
{"formula": "Ba4Mg3H14", "space_group": "P-62m", "property": "relaxed structure and formation energy", "method": {"name": "r²SCAN", "program": "dft", "known_error": "On compounds other than oxides and halides in our tests, it missed measured formation enthalpies by 0.06 eV per atom and volumes by 1.6% on average. Its competing phases and elements may have used any of our builds. Put on one zero, their energies agreed within 0.13 meV per atom in nine of ten, but about one magnetic run in fifty ended in another state."}, "notes": ["A learned potential took the relaxation's first steps, and DFT finished it. No distortion of lower symmetry was looked for, except any that an order of spins or orbitals brings, so the crystal may be unstable against one.", "The hull is built from a list of measured and predicted phases of these elements, in the same method. Most of those were relaxed by a learned potential and then loosely by DFT, which in a few left the potential's cell as it was.", "The formation energy leaves out zero-point energy, which matters with so much hydrogen.", "A label such as Ba1 counts that element's sites, in the structure's order.", "The formation energy is relative to bcc Ba, hcp Mg and H₂ molecules.", "Our list of phases has no other structure of this formula, so none was compared.", "The gap in r²SCAN is typically 20 to 30% too narrow, by our tests."], "structure": {"cell": {"a": 6.987, "c": 7.47}, "sites": [["Ba", "2c", "1/3", "2/3", 0], ["Ba", "2e", 0, 0, 0.2448], ["Mg", "3g", 0.4846, 0, 0.5], ["H", "2d", "1/3", "2/3", 0.5], ["H", "3f", 0.7328, 0, 0], ["H", "3g", 0.7536, 0, 0.5], ["H", "6i", 0.4003, 0, 0.2531]], "relaxed_in": "r²SCAN", "before_relaxation": {"source": "a guess, made by putting other elements into another crystal's structure, and relaxing or resizing it with learned potentials", "space_group": "P-62m", "cell": {"a": 6.916, "c": 7.5}, "sites": [["Ba", "2c", "1/3", "2/3", 0], ["Ba", "2e", 0, 0, 0.2455], ["Mg", "3g", 0.4792, 0, 0.5], ["H", "2d", "1/3", "2/3", 0.5], ["H", "3f", 0.7326, 0, 0], ["H", "3g", 0.7507, 0, 0.5], ["H", "6i", 0.3974, 0, 0.2546]]}}, "values": {"formation_energy_eV_per_atom": -0.474, "energy_above_hull_meV_per_atom": 61, "cohesive_energy_eV_per_atom": 2.66, "band_gap_eV": 3.12, "gap_is_direct": false, "least_direct_gap_eV": 3.62, "density_g_per_cm3": 3.35, "volume_Å3_per_atom": 15.04, "magnetic_order": "none", "dimensions_of_bonding": 3, "is_polar": false, "nearest_neighbours_Å": {"Mg–H": 1.88, "Ba–H": 2.57}, "neighbours": {"Ba1": "9 H (3 at 2.59 and 6 at 2.85 Å)", "Ba2": "9 H (3 at 2.57, 3 at 2.61 and 3 at 2.80 Å) [BaH₉ tricapped trigonal prism]", "Mg": "5 H (1 at 1.88, 2 at 1.94 and 2 at 2.02 Å)", "H1": "3 Mg at 2.02 Å", "H2": "4 Ba (2 at 2.59 and 2 at 2.61 Å)", "H3": "1 Mg at 1.88 Å and 2 Ba at 2.57 Å", "H4": "1 Mg at 1.94 Å and 3 Ba (1 at 2.80 and 2 at 2.85 Å)"}, "shortest_distances_of_other_pairs_Å": {"Mg–Mg": 3.5, "Ba–Ba": 3.66, "Ba–Mg": 3.89}, "lowest_mixture_of_other_formulas": [{"formula": "Ba2MgH6", "space_group": "P-3m1", "share_of_atoms": 0.536, "formation_energy_eV_per_atom": -0.571, "structure_is_from": "the Materials Project"}, {"formula": "Ba6Mg7H26", "space_group": "Immm", "share_of_atoms": 0.464, "formation_energy_eV_per_atom": -0.494, "structure_is_from": "the Materials Project"}], "energy_above_that_mixture_meV_per_atom": 61}, "notes_on_the_results": {"notes": ["Through its 9 H, Ba1 shares faces with 3 Ba, edges with 6 Ba, and corners with 6 Mg. Through its 9 H, Ba2 shares faces with 2 Ba, edges with 6 Ba, and corners with 6 Mg. Through its 5 H, Mg shares corners with 8 Ba and 4 Mg (Mg–H–Mg 120°).", "The relaxed crystal is itself among the listed phases, one built by analogy with a form of Ca₄Mg₃H₁₄.", "No moments survive from a start with parallel spins.", "The band gap is indirect, from Γ to M. The least direct gap lies at a point near k = (0.33, 0, 0). Here k is in the reciprocal axes of the conventional cell."]}, "run_times": {"relaxation_and_ground_state": ["The learned potential PET-MAD, first guess at the structure, which DFT may not use (21 atoms): 10 s on 4 vCPUs (AMD EPYC).", "r²SCAN single point, 2 runs (21 atoms): 21 s (48 k-points, spin-polarised) and 25 s (135 k-points) on 4 vCPUs (Intel Xeon).", "r²SCAN relaxation (21 atoms, 48 k-points, 5 steps): 23 s on 4 vCPUs (Intel Xeon).", "r²SCAN single point with band energies, 2 runs (21 atoms, 48 k-points): 19 s (bands at 18 k-points) and 26 s (bands at 29 k-points) on 4 vCPUs (Intel Xeon).", "Together these used 8.3 vCPU-minutes."]}}